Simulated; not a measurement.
{"formula": "Sr2PtZn", "space_group": "R3m", "property": "relaxed structure and formation energy", "method": {"name": "r²SCAN+rVV10", "program": "our DFT code", "known_error": "On layered crystals in our tests, it missed measured formation enthalpies by 0.08 eV per atom and volumes by 1.9% on average. Its competing phases and elements may have used any of our builds. Put on one zero, their energies agreed within 0.13 meV per atom in nine of ten, but about one magnetic run in fifty ended in another state."}, "notes": ["A learned potential took the relaxation's first steps, and DFT finished it. No distortion of lower symmetry was looked for, except any that an order of spins or orbitals brings, so the crystal may be unstable against one.", "The values with spin–orbit coupling rest on a further run, with no atom moved. All the others leave it out. In our tests on six compounds, our DFT code and VASP differed by 0.01 eV per atom on average in the coupling's effect on the formation energy.", "The hull is built from a list of measured and predicted phases of these elements, in the same method. Most of those were relaxed by a learned potential and then loosely by DFT, which in a few left the potential's cell as it was.", "In our tests the cohesive energies of 22 transition metals missed by 0.4 eV per atom on average, and a compound carries its elements' errors in proportion.", "The states at the Fermi level are averaged over about 0.1 eV.", "A label such as Sr1 counts that element's sites, in the structure's order."], "structure": {"cell": {"a": 4.393, "c": 23.318}, "sites": [["Sr", "3a", 0, 0, 0], ["Sr", "3a", 0, 0, 0.1708], ["Pt", "3a", 0, 0, 0.4184], ["Zn", "3a", 0, 0, 0.7522]], "relaxed_in": "r²SCAN+rVV10", "before_relaxation": {"source": "a calculated one from the Alexandria database", "space_group": "R3m", "cell": {"a": 4.452, "c": 23.381}, "sites": [["Sr", "3a", 0, 0, 0], ["Sr", "3a", 0, 0, 0.1712], ["Pt", "3a", 0, 0, 0.4185], ["Zn", "3a", 0, 0, 0.7525]]}}, "values": {"formation_energy_eV_per_atom": -0.609, "energy_above_hull_meV_per_atom": 0, "cohesive_energy_eV_per_atom": 3.53, "band_gap_eV": 0.0, "states_at_fermi_level_per_eV_per_atom": 0.52, "unenhanced_sommerfeld_coefficient_mJ_per_K2_per_mol_of_atoms": 1.22, "density_g_per_cm3": 5.57, "volume_Å3_per_atom": 32.48, "magnetic_order": "none", "formation_energy_with_spin_orbit_eV_per_atom": -0.587, "band_gap_with_spin_orbit_eV": 0.0, "states_at_fermi_level_with_spin_orbit_per_eV_per_atom": 0.53, "dimensions_of_bonding": 2, "is_polar": true, "nearest_neighbours_Å": {"Pt–Zn": 2.54, "Sr–Pt": 3.22, "Sr–Zn": 3.22}, "neighbours": {"Sr1": "3 Pt at 3.22 Å and 3 Zn at 3.23 Å", "Sr2": "3 Zn at 3.22 Å and 3 Pt at 3.23 Å", "Pt": "3 Zn at 2.54 Å and 6 Sr (3 at 3.22 and 3 at 3.23 Å)", "Zn": "3 Pt at 2.54 Å and 6 Sr (3 at 3.22 and 3 at 3.23 Å)"}, "shortest_distances_of_other_pairs_Å": {"Sr–Sr": 3.98}, "lowest_mixture_of_other_formulas": [{"formula": "Sr3Pt2Zn3", "space_group": "Cmcm", "share_of_atoms": 0.526, "formation_energy_eV_per_atom": -0.615, "structure_is_from": "Alexandria"}, {"formula": "Sr7Pt3", "space_group": "Pnma", "share_of_atoms": 0.395, "formation_energy_eV_per_atom": -0.628, "structure_is_from": "the Materials Project"}, {"formula": "SrZn2", "space_group": "Imma", "share_of_atoms": 0.079, "formation_energy_eV_per_atom": -0.238, "structure_is_from": "the Materials Project"}], "energy_above_that_mixture_meV_per_atom": -18}, "notes_on_the_results": {"notes": ["The strongest bonds, judged by their lengths, form layers, and the shortest contact between those is Sr–Sr at 4.56 Å.", "The formation energy is relative to fcc Sr (ferromagnetic in r²SCAN+rVV10, unlike the real metal; the moments lower that metal by about 8 meV per Sr atom), fcc Pt and hcp Zn.", "Another structure of this formula, one built by analogy with a form of Sr₂PtCu, in space group P2_1/m, lies 4 meV per atom above the crystal, which counts as a tie, and its volume is about 14% smaller.", "The relaxed crystal is itself among the listed phases, one from Alexandria.", "No lower state came from starting with parallel spins. The first, coarse run had moments, which died in the relaxation."]}, "run_times": {"relaxation_and_ground_state": ["The learned potential PET-MAD, first guess at the structure, which DFT may not use (4 atoms): 15 s on 4 vCPUs (AMD EPYC).", "Our DFT code, r²SCAN+rVV10 single point, 4 runs (4 atoms): from 7 s (256 k-points, light settings) to 15 s (256 k-points, spin-polarised, light settings) on 4 vCPUs (AMD EPYC), summing to 48 s.", "Our DFT code, r²SCAN+rVV10 relaxation, 2 runs (4 atoms): 20 s (1,728 k-points, 5 steps) and 36 s (338 k-points, spin-polarised, 6 steps) on 16 vCPUs (AMD EPYC).", "Our DFT code, r²SCAN+rVV10 single point with band energies (4 atoms, 392 k-points, bands at 180 k-points): 23 s on 4 vCPUs (AMD EPYC).", "Our DFT code, r²SCAN+rVV10 single point with density of states (4 atoms, 1,323 k-points): 11 s on 16 vCPUs (AMD EPYC).", "Our DFT code, r²SCAN+rVV10+SOC single point with density of states (4 atoms, 1,323 k-points): 22 s on 16 vCPUs (AMD EPYC).", "Together these used 29 vCPU-minutes."]}}